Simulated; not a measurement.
{"title": "A matched pair for the selective deposition of HfO₂: Hf(NMe₂)₄, with SiMe₃(NMe₂) as the inhibitor, on W(110) and on hydroxylated Si₃N₄", "precursor": "Hf(NMe₂)₄ [tetrakis(dimethylamido)hafnium]", "inhibitor": "SiMe₃(NMe₂) [(dimethylamino)trimethylsilane]", "co-reactant": "H₂O [water]", "series": ["Selective deposition: Hf(NMe₂)₄ [tetrakis(dimethylamido)hafnium], after each inhibitor, on two surfaces. The first is bare W(110), and the second is β-Si₃N₄(0001) with 6.0 OH and 6.0 NH per nm²", "Selective deposition: Hf(NMe₂)₄ [tetrakis(dimethylamido)hafnium], after SiMe₃(NMe₂) [(dimethylamino)trimethylsilane], on two surfaces. The first is bare W(110), and the second is each member in turn"], "method": "Plane-wave PAW DFT, on periodic slabs. Learned potentials quenched any glass and proposed the poses and paths, and r²SCAN+rVV10 refined the lowest, so it gives the structures, bond lengths and charges. The other functionals' energies are single points on those structures, with hybrids only where the slab has a gap. A lower pose or path may exist, and only a few sorts of first reaction were searched. On a layer those were up to three sorts at what is left of the surface, and one attack on the inhibitor.", "known_errors": "Such calculations failed our test of whether they predict a measured selectivity. A kinetic rule, which we fixed beforehand, turned their energies into a call of growth on one surface, on the other, or with no selectivity. It was right for 22 of 50 published cases (44%), where always saying “no selectivity” is right for 25. Of the 25 selective cases it got 6 and had 3 backwards, and it called 9 of the other 25 selective. Where all the functionals agreed it was right for 19 of 38. On 24 further cases it got 11, as does that same guess. This tests the slabs, the energies and that rule together, and says nothing of any one energy's accuracy. The simpler comparisons of rates that are given here weren't tested themselves, and neither they nor the methods' agreement should be read as a forecast of whether or where a film grows. Each surface is one small, ideal patch, which is taken to stay as it is. A rate is that of the most reactive site that was found, however scarce, so a face with few such sites can seem as reactive as one with many. Steps, grain boundaries, dirt, later reactions, the precursor's decomposition in the gas and the growth of nuclei are left out, so a ratio of first steps' rates isn't a film's selectivity. This method's transition states missed our check against measurements: r²SCAN+rVV10 put 18 of 19, mostly of small molecules on silicon and metals, lower against the gas than experiments do, and was off by 0.38 eV on average (76% of their mean size, or 3.7 decades in a rate at 250 °C), and rev-vdW-DF2 by 0.30 eV (59%). A second check judged r²SCAN+rVV10's mean errors by pass marks that we fixed beforehand. Its measurements are mostly of small molecules, and its desorptions mostly of weakly bound ones, near 200 K. The 55 free-energy barriers to desorption from metals were 22% off, mostly too high, which passes, but is no better than guessing one value for all (rev-vdW-DF2 was 30% off, mostly too low, and misses). Without Au and Ag r²SCAN+rVV10's error is 32%, which would miss. The 31 on bare oxides and graphite were 18% off, which passes (rev-vdW-DF2 was 29% off, and misses). The 20 prefactors of desorption were 1.5 decades off, mostly too high, which only just passes, but is no better than guessing one value for all. The 16 free-energy barriers to a first reaction on metals were 26% off, mostly too low, which misses (rev-vdW-DF2 was 26% off, mostly too low, and misses). The 14 free-energy barriers to a layer's decomposition on metals were 51% off, mostly too high, which misses, and is no better than guessing one value for all (rev-vdW-DF2 was 50% off, and misses). The worst was four times too high, in a perfect layer that left its fragments no free site, and 3 more layers gave no value. The 10 chances that a precursor reacts at a collision were 4.2 decades off, too high in 8, which misses, and is no better than guessing one value for all (rev-vdW-DF2 was 4.0 decades off, too high in 8, and misses). About half of those references are our estimates from the dose that saturates a face, whereas the calculation is for its best site. The 12 chances that H₂ or CH₄ reacts at a collision with a metal were 1.6 decades off, too high in 12, which passes (rev-vdW-DF2 was 1.0 decades off, too high in 10, and passes). The 43 full layers' densities were 27% off, which misses. On metals the outcome was right for 42 of 43 molecules that react on heating, and 18 of 27 that leave whole, which misses. Another 5 of its slowest cases hadn't ended. No rate was checked for a precursor of Mo, Ru or Hf, on a native oxide, or for any precursor on a layer. The hydroxylated Si₃N₄ slab isn't in its lowest form. The values here count from the slab as it was prepared, unless they say otherwise.", "definitions": "Energies are electronic ones, in eV, with no zero-point term. A binding energy, a top and a reaction energy count from the surface and the molecule apart, and are negative where they lie lower. A reaction's top is its highest saddle, or what stands in for one, and its products may lie higher still. Its barrier is that top above the whole molecule's bound state, as it's given. No barrier was searched between that state and the gas or a path's start, so the desorption barrier is taken as the binding's size. A reaction's values are those of the site where its path was followed, and its product may lie lower at another. A table of the fastest reaction's rates takes each method's own fastest at each temperature. But on a layer each reaction's way in from the gas was followed too, and gives the top where it's the harder step. A layer's loss counts from the intact layer, with any co-reactant apart. It's that of one of the better-held molecules, so a weaker one may go sooner, and the last ones later. A method that has no value for it is given r²SCAN+rVV10's in the fates. Those and the uptakes are a freshly dosed layer's, before any co-reactant. A star marks what is bound to the surface, and ·H a molecule or ligand that has taken up a hydrogen.", "rates": {"about": "Rates are by transition-state theory, from each named method's energies on r²SCAN+rVV10's structures, with a value for each temperature. The spread is the range of the methods' logarithms. rev-vdW-DF2 and optB88-vdW are close kin, so their agreement shows little. Gases are ideal, with their translation, rigid rotation, symmetry number and spin. Calculated vibrations are r²SCAN+rVV10's harmonic ones, of the whole molecule and of the surface's light atoms that it engages. A small imaginary one counts as real, and any under 50 cm⁻¹ is raised to that. Estimated vibrations come from a rule of ours, which turns a gas's rigid motions into soft vibrations and is fitted to calculated ones, so their prefactors are only typical ones. On 919 calculated states, most of them outside that fit, it misses the free energy's thermal part by 12% on average (about 13-fold in a rate at 280 °C), and by far more with bulky ligands, so it's shifted to match a like calculated state where there is one. For a bulky precursor that is bonded or reacting on an insulator's layer, that shift instead comes from fits of ours to how tightly its structure is held, made on about 4,000 calculated states. With each face left out in turn, they miss those states' thermal part by 5% on average (about threefold in a rate at 250 °C). They're less sure in the most crowded states, and at a top that is no saddle. On a conductor's layer the same fits are used, and are less sure, since they were made on insulators. They're corrected there by half of their mean miss on the clean face, for that precursor or else for others. Every site is taken to cover 0.2 nm², to match the calculated one, to ignore its neighbours and to trap each molecule that strikes it while it's empty. Desorption follows from that by detailed balance. “At once” marks a constant over kT/h, about 10¹³ s⁻¹, where this theory fails and no spread is given. A reaction's rate is how fast an unreacted site is converted for good, if that were its only reaction. A product can fall back until its by-product leaves, or until a further step uses it up, which is assumed to take a second. Only the time that a site spends unreacted is counted, so a rate can exceed that step's. A layer's group that leaves as a molecule counts as lost only once it's in the gas. An H atom that splits off an arriving molecule on a metal is assumed not to return. The rate includes the wait for a molecule, so it can't exceed the collisions, and methods that all reach that limit may still differ on the barrier. Tunnelling, other conformers and a weakly bound molecule's free gliding are left out, so the spread isn't the whole error. These are single steps on an ideal face, and not rates of growth.", "celsius": [150, 250, 350], "pressures_Pa": {"precursor": 10, "inhibitor": 100, "co-reactant": 100}}, "surfaces": {"W(110)": {"is": "bare W(110)", "work_function_eV": {"r²SCAN+rVV10": 4.99}}, "hydroxylated Si₃N₄": {"is": "β-Si₃N₄(0001) with 6.0 OH and 6.0 NH per nm²", "note": "The crystal's own narrow channels run straight through the slab, to its held back. Its lowest empty level lies at its back.", "slab's_band_edges_from_the_vacuum_eV": {"r²SCAN+rVV10": {"highest_filled": -6.61, "lowest_empty": -1.92}, "HSE06-D3(BJ)": {"highest_filled": -7.25, "lowest_empty": -2.17}}}}, "precursor_on_the_clean_surfaces": {"W(110)": {"cell": "1.13 nm², 64 atoms before the gas, 3×3 k-points and 510 eV", "whole_molecule": {"held_by": "3 bonds between its Hf and the face's W and 3 bonds between its N and the face's W", "shortest_distances_Å": {"its Hf to the face's W": 2.97, "its N to the face's W": 2.3}, "its_most_stretched_bond": "Hf–N, by 7%", "bader_charge_of_the_bound_molecule_e": -0.37, "binding_energy_eV": {"r²SCAN+rVV10": -4.02, "rev-vdW-DF2": -3.41, "optB88-vdW": -3.36, "spread": "0.66 eV (16%)"}, "vibrations": "calculated", "desorption": {"log10_prefactor_per_second_at_250_C": 23.8, "log10_rate_constant_per_second": {"r²SCAN+rVV10": [-23.7, -14.6, -8.5], "rev-vdW-DF2": [-16.6, -8.8, -3.6], "optB88-vdW": [-15.9, -8.3, -3.2], "spread": [7.8, 6.3, 5.3]}}}, "fastest_reaction_by_r²SCAN+rVV10_at_250_C": {"equation": "Hf(NMe₂)₄ → C₈H₂₃HfN₄* + H*, by C–H scission", "sort": "scission of one of its C–H bonds", "lengths_at_its_top_Å": {"C–H, parting": 1.48}, "bader_charge_of_the_gas's_atoms_at_its_end_e": -1.24, "vibrations": "calculated", "log10_prefactor_per_second_at_250_C": 13.2}, "other_reactions": [{"equation": "Hf(NMe₂)₄ → Hf(NMe₂)₃* + NMe₂*", "doubts": ["Some of these results are doubtful; see the notes after them."], "notes_on_the_results": {"doubts": ["At 250 °C its product mostly falls back.", "One of its bonds parts where no saddle was located, so its saddle is that of another stage."]}}]}, "hydroxylated Si₃N₄": {"cell": "1.50 nm², 150 atoms before the gas, 1×1 k-points and 540 eV", "whole_molecule": {"held_by": "2 hydrogen bonds between its N and the face's H", "shortest_distances_Å": {"its N to the face's H": 1.76}, "bader_charge_of_the_bound_molecule_e": 0.15, "binding_energy_eV": {"r²SCAN+rVV10": -1.04, "rev-vdW-DF2": -0.86, "optB88-vdW": -1.18, "HSE06-D3(BJ)": -1.03, "ωB97M-V": -1.05, "spread": "0.32 eV (31%)"}, "vibrations": "calculated", "desorption": {"log10_prefactor_per_second_at_250_C": 20.6, "log10_rate_constant_per_second": {"r²SCAN+rVV10": [9.3, 11.5, 12.9], "rev-vdW-DF2": [11.4, "at once", "at once"], "optB88-vdW": [7.6, 10.1, 11.8], "HSE06-D3(BJ)": [9.4, 11.6, 13.0], "ωB97M-V": [9.2, 11.4, 12.8], "spread": [3.8, null, null]}}}, "fastest_reaction_by_r²SCAN+rVV10_at_250_C": {"equation": "O–H* + Hf(NMe₂)₄ → O–Hf(NMe₂)₃* + HNMe₂", "doubts": ["Some of these results are doubtful; see the notes after them."], "sort": "exchange of its NMe₂ with the face's O–H", "lengths_at_its_top_Å": {"O–H, parting": 1.16, "H–N, forming": 1.34, "Hf–O, forming": 3.83}, "reaction_energy_with_the_by_product_in_the_gas_eV": {"r²SCAN+rVV10": -1.59, "rev-vdW-DF2": -1.44, "optB88-vdW": -1.69, "HSE06-D3(BJ)": -1.73, "ωB97M-V": -1.68, "spread": "0.29 eV (18%)"}, "desorption_barrier_of_the_by_product_eV": {"r²SCAN+rVV10": 0.32, "rev-vdW-DF2": 0.21, "optB88-vdW": 0.32, "HSE06-D3(BJ)": 0.19, "ωB97M-V": 0.33, "spread": "0.14 eV (44%)"}, "vibrations": "calculated", "notes_on_the_results": {"doubts": ["Another proposed path, which might be lower, came to nothing in DFT."]}}, "other_reactions": [{"equation": "N–H* + Hf(NMe₂)₄ → N–Hf(NMe₂)₃* + HNMe₂", "doubts": ["Some of these results are doubtful; see the notes after them."], "notes_on_the_results": {"doubts": ["Its top is a constrained structure, and no saddle."]}}]}}, "inhibitor_on_the_clean_surfaces": {"W(110)": {"cell": "1.13 nm², 64 atoms before the gas, 3×3 k-points and 510 eV", "whole_molecule": {"held_by": "1 bond between its N and the face's W", "shortest_distances_Å": {"its N to the face's W": 2.41}, "its_most_stretched_bond": "Si–N, by 6%", "bader_charge_of_the_bound_molecule_e": -0.08, "binding_energy_eV": {"r²SCAN+rVV10": -1.38, "rev-vdW-DF2": -1.11, "optB88-vdW": -1.14, "spread": "0.27 eV (20%)"}, "vibrations": "calculated", "desorption": {"log10_prefactor_per_second_at_250_C": 19.1, "log10_rate_constant_per_second": {"r²SCAN+rVV10": [3.1, 6.2, 8.3], "rev-vdW-DF2": [6.4, 8.8, 10.5], "optB88-vdW": [6.1, 8.6, 10.2], "spread": [3.3, 2.6, 2.2]}}}, "fastest_reaction_by_r²SCAN+rVV10_at_250_C": {"equation": "SiMe₃(NMe₂) → C₅H₁₄NSi* + H*, by C–H scission", "doubts": ["Some of these results are doubtful; see the notes after them."], "sort": "scission of one of its C–H bonds", "lengths_at_its_top_Å": {"C–H, parting": 1.39}, "bader_charge_of_the_gas's_atoms_at_its_end_e": -1.13, "vibrations": "calculated", "log10_prefactor_per_second_at_250_C": 12.1, "notes_on_the_results": {"doubts": ["Its reaction energy is that of a lower form of the product, to which no way was calculated."]}}, "other_reactions": [{"equation": "SiMe₃(NMe₂) → SiMe₃* + NMe₂*", "doubts": ["Some of these results are doubtful; see the notes after them."], "notes_on_the_results": {"doubts": ["No path was found.", "On its path the molecule comes near its periodic image, so the values include that contact."]}}]}, "hydroxylated Si₃N₄": {"cell": "1.50 nm², 150 atoms before the gas, 1×1 k-points and 540 eV", "whole_molecule": {"held_by": "1 hydrogen bond between its N and the face's H", "shortest_distances_Å": {"its N to the face's H": 1.51}, "bader_charge_of_the_bound_molecule_e": 0.13, "binding_energy_eV": {"r²SCAN+rVV10": -0.94, "rev-vdW-DF2": -0.92, "optB88-vdW": -1.1, "HSE06-D3(BJ)": -0.99, "ωB97M-V": -0.89, "spread": "0.21 eV (22%)"}, "vibrations": "calculated", "desorption": {"log10_prefactor_per_second_at_250_C": 17.7, "log10_rate_constant_per_second": {"r²SCAN+rVV10": [7.4, 9.4, 10.7], "rev-vdW-DF2": [7.6, 9.6, 10.9], "optB88-vdW": [5.5, 7.9, 9.4], "HSE06-D3(BJ)": [6.8, 8.9, 10.3], "ωB97M-V": [7.9, 9.8, 11.1], "spread": [2.4, 1.9, 1.7]}}}, "fastest_reaction_by_r²SCAN+rVV10_at_250_C": {"equation": "O–H* + SiMe₃(NMe₂) → O–SiMe₃* + HNMe₂", "doubts": ["Some of these results are doubtful; see the notes after them."], "sort": "exchange of its NMe₂ with the face's O–H", "lengths_at_its_top_Å": {"O–H, parting": 2.28, "H–N, forming": 1.01, "Si–O, forming": 1.79}, "reaction_energy_with_the_by_product_in_the_gas_eV": {"r²SCAN+rVV10": -0.99, "rev-vdW-DF2": -0.93, "optB88-vdW": -1.08, "HSE06-D3(BJ)": -1.11, "ωB97M-V": -1.05, "spread": "0.18 eV (18%)"}, "desorption_barrier_of_the_by_product_eV": {"r²SCAN+rVV10": 0.81, "rev-vdW-DF2": 0.8, "optB88-vdW": 0.91, "HSE06-D3(BJ)": 0.82, "ωB97M-V": 0.74, "spread": "0.17 eV (21%)"}, "vibrations": "calculated", "log10_prefactor_per_second_at_250_C": 10.7, "notes_on_the_results": {"doubts": ["A stretch of its way has no located saddle, and a higher one may lie there.", "One of its bonds parts where no saddle was located, so its saddle is that of another stage."]}}}}, "inhibitor_layers": {"W(110)": {"form": "a layer of SiC₅H₁₄N from SiMe₃(NMe₂), held by C–W and N–W bonds (SiMe₃(NMe₂) → SiC₅H₁₄N* + ½ H₂)", "molecules_in_the_cell": 3, "molecules_per_nm2": 2.0, "height_Å": 5.4, "bonds_to_the_face": {"Si–W": {"for_each_molecule": 0.3, "mean_Å": 3.18}, "C–W": {"for_each_molecule": 2.3, "mean_Å": 2.36}, "N–W": {"for_each_molecule": 1.0, "mean_Å": 2.4}}, "share_of_the_face_hidden_from_above": 0.84, "widest_opening_from_above_Å": 1.4, "widest_opening_with_one_missing_Å": 7.0, "energy_of_adding_the_first_eV": {"r²SCAN+rVV10": -1.63, "rev-vdW-DF2": -1.39, "optB88-vdW": -1.34, "spread": "0.29 eV (18%)"}, "loss_by_heat": {"equation": "C₅H₁₄NSi* → CH₂* + C₄H₁₂NSi*", "doubts": ["Only the scission of one of each molecule's Si–C bonds was searched. Its other bonds may part far sooner.", "Some of these results are doubtful; see the notes after them."], "vibrations": "calculated and estimated", "log10_rate_of_crossing_its_top_per_molecule_per_second": {"r²SCAN+rVV10": [10.7, 11.0, 11.3], "rev-vdW-DF2": [10.5, 10.9, 11.1], "optB88-vdW": [9.7, 10.2, 10.6], "spread": [1.0, 0.8, 0.7]}, "notes_on_the_results": {"doubts": ["By r²SCAN+rVV10 at 250 °C its product mostly falls back, so its rate of crossing is an upper limit on its decomposing by this path.", "In C₅H₁₄NSi* → CH₂* + C₄H₁₂NSi* nothing was followed to the gas. Its products lie where the path ended, which may be far above their lowest places. So the molecule may decompose nearly as fast as it crosses that top."]}}, "loss_by_H₂O": {"equation": "C₅H₁₄NSi* + H₂O → SiMe₃(NMe₂) + OH*", "doubts": ["Some of these results are doubtful; see the notes after them."], "reaction_energy_with_the_by_product_in_the_gas_eV": {"r²SCAN+rVV10": 0.43, "rev-vdW-DF2": 0.32, "optB88-vdW": 0.3, "spread": "0.13 eV (30%)"}, "the_same_with_the_product_settled_to_a_lower_form_which_the_rates_do_not_use_eV": {"r²SCAN+rVV10": 0.1, "rev-vdW-DF2": 0.02, "optB88-vdW": 0.02, "spread": "0.08 eV (80%)"}, "vibrations": "calculated", "log10_rate_per_molecule_per_second": {"r²SCAN+rVV10": [-1.4, -0.8, -0.4], "rev-vdW-DF2": [-1.6, -1.0, -0.5], "optB88-vdW": [-0.6, -0.1, 0.2], "spread": [1.0, 0.9, 0.7]}, "notes_on_the_results": {"doubts": ["The layer is crowded, in that its weakest molecule gains 0.3 eV less than a lone one in r²SCAN+rVV10. Any one molecule's loss can relieve that, so a fast loss may only thin the layer."]}}}, "hydroxylated Si₃N₄": {"form": "a layer of SiC₃H₉ from SiMe₃(NMe₂), held by Si–O bonds, in place of some of the face's H (SiMe₃(NMe₂) + H* → SiC₃H₉* + C₂H₇N)", "molecules_in_the_cell": 3, "molecules_per_nm2": 2.0, "height_Å": 3.3, "bonds_to_the_face": {"Si–O": {"for_each_molecule": 1.0, "mean_Å": 1.66}}, "share_of_the_face_hidden_from_above": 0.67, "widest_opening_from_above_Å": 1.6, "widest_opening_with_one_missing_Å": 8.0, "face's_protons_left_in_the_cell": {"N–H": 9, "O–H": 6}, "energy_of_adding_the_first_eV": {"r²SCAN+rVV10": -1.01, "rev-vdW-DF2": -0.94, "optB88-vdW": -1.08, "HSE06-D3(BJ)": -1.11, "ωB97M-V": -1.07, "spread": "0.17 eV (17%)"}, "loss_by_heat": {"equation": "C₃H₉OSi* + H* → C₃H₁₀OSi", "reaction_energy_with_the_by_product_in_the_gas_eV": {"r²SCAN+rVV10": 4.35, "rev-vdW-DF2": 4.04, "optB88-vdW": 4.3, "HSE06-D3(BJ)": 4.49, "ωB97M-V": 4.44, "spread": "0.45 eV (10%)"}, "vibrations": "calculated", "log10_rate_per_molecule_per_second": {"r²SCAN+rVV10": [-31.3, -21.7, -15.1], "rev-vdW-DF2": [-27.7, -18.7, -12.7], "optB88-vdW": [-30.7, -21.1, -14.7], "HSE06-D3(BJ)": [-33.0, -23.0, -16.3], "ωB97M-V": [-32.4, -22.6, -15.9], "spread": [5.3, 4.3, 3.6]}, "notes_on_the_results": {"doubts": ["Its energy rises all the way to its products, with no transition state."]}}, "loss_by_H₂O": {"equation": "C₃H₉Si* + H₂O → C₃H₁₀OSi + H*", "reaction_energy_with_the_by_product_in_the_gas_eV": {"r²SCAN+rVV10": 0.52, "rev-vdW-DF2": 0.52, "optB88-vdW": 0.72, "HSE06-D3(BJ)": 0.69, "ωB97M-V": 0.64, "spread": "0.20 eV (38%)"}, "vibrations": "calculated", "log10_rate_per_molecule_per_second": {"r²SCAN+rVV10": [-11.8, -9.3, -7.6], "rev-vdW-DF2": [-12.0, -9.5, -7.7], "optB88-vdW": [-12.2, -9.6, -7.8], "HSE06-D3(BJ)": [-13.6, -10.7, -8.8], "ωB97M-V": [-13.0, -10.3, -8.4], "spread": [1.8, 1.4, 1.2]}}}}, "precursor_on_a_full_layer": {"hydroxylated Si₃N₄": {"cell": "1.50 nm², with 186 atoms in the slab and its layer, 1×1 k-points and a cutoff of 540 eV", "whole_molecule": {"held_by": "no bond or hydrogen bond, going by distances", "shortest_distances_Å": {"its Hf to an inhibitor's H": 3.25}, "height_of_its_Hf_above_the_undisturbed_layer's_highest_heavy_atom_Å": 4.1, "bader_charge_of_the_bound_molecule_e": 0.01, "binding_energy_eV": {"r²SCAN+rVV10": -0.55, "rev-vdW-DF2": -0.46, "optB88-vdW": -0.71, "HSE06-D3(BJ)": -0.59, "ωB97M-V": -0.61, "spread": "0.25 eV (45%)"}, "vibrations": "estimated", "desorption": {"log10_rate_constant_per_second": {"r²SCAN+rVV10": ["at once", "at once", "at once"], "rev-vdW-DF2": ["at once", "at once", "at once"], "optB88-vdW": [11.9, "at once", "at once"], "HSE06-D3(BJ)": ["at once", "at once", "at once"], "ωB97M-V": ["at once", "at once", "at once"]}}}}}, "precursor_on_a_layer_with_one_molecule_missing": {"W(110)": {"note": "These take the layer as given, though r²SCAN+rVV10 doesn't show it to stay at 150 or 250 or 350 °C.", "cell": "1.48 nm², with 126 atoms in the slab and its layer, 2×2 k-points and a cutoff of 510 eV", "not_searched": ["No further reaction was searched, since in the learned potential the precursor reacts freely with the face itself."], "whole_molecule": {"held_by": "bonding of its Hf to the face's W and bonding of its N to the face's W", "shortest_distances_Å": {"its Hf to the face's W": 2.97}, "height_of_its_Hf_above_the_undisturbed_layer's_highest_heavy_atom_Å": -2.2, "bader_charge_of_the_bound_molecule_e": -0.47, "binding_energy_eV": {"r²SCAN+rVV10": -2.35, "rev-vdW-DF2": -1.78, "optB88-vdW": -1.86, "spread": "0.57 eV (24%)"}, "vibrations": "estimated", "desorption": {"log10_prefactor_per_second_at_250_C": 25.2, "log10_rate_constant_per_second": {"r²SCAN+rVV10": [-2.1, 3.1, 6.6], "rev-vdW-DF2": [4.7, 8.7, 11.3], "optB88-vdW": [3.8, 7.9, 10.7], "spread": [6.8, 5.6, 4.7]}}}, "fastest_reaction_by_r²SCAN+rVV10_at_250_C": {"equation": "Hf(NMe₂)₄ → C₈H₂₃HfN₄* + H*, by C–H scission", "doubts": ["Some of these results are doubtful; see the notes after them."], "sort": "scission of one of its C–H bonds", "lengths_at_its_top_Å": {"C–H, parting": 1.37}, "vibrations": "estimated", "log10_prefactor_per_second_at_250_C": 13.7, "notes_on_the_results": {"doubts": ["Its saddle wasn't followed down to the reactants and the products."]}}}, "hydroxylated Si₃N₄": {"cell": "1.50 nm², with 174 atoms in the slab and its layer, 1×1 k-points and a cutoff of 540 eV", "whole_molecule": {"held_by": "bonding of its Hf to the face's O and hydrogen bonding of its N to the face's H", "shortest_distances_Å": {"its N to the face's H": 1.61, "its Hf to the face's O": 2.31}, "height_of_its_Hf_above_the_undisturbed_layer's_highest_heavy_atom_Å": 0.0, "bader_charge_of_the_bound_molecule_e": 0.1, "binding_energy_eV": {"r²SCAN+rVV10": -1.37, "rev-vdW-DF2": -1.09, "optB88-vdW": -1.57, "HSE06-D3(BJ)": -1.36, "ωB97M-V": -1.41, "spread": "0.48 eV (35%)"}, "vibrations": "estimated", "desorption": {"log10_prefactor_per_second_at_250_C": 22.6, "log10_rate_constant_per_second": {"r²SCAN+rVV10": [7.3, 10.2, 12.2], "rev-vdW-DF2": [10.6, 12.9, "at once"], "optB88-vdW": [4.8, 8.2, 10.5], "HSE06-D3(BJ)": [7.3, 10.3, 12.2], "ωB97M-V": [6.8, 9.8, 11.9], "spread": [5.8, 4.7, null]}}}, "other_reactions": [{"equation": "N–H* + Hf(NMe₂)₄ → N–Hf(NMe₂)₃* + HNMe₂", "doubts": ["Some of these results are doubtful; see the notes after them."], "r²SCAN+rVV10": {"reaction_energy_with_the_by_product_in_the_gas_eV": -0.6}, "notes_on_the_results": {"doubts": ["In DFT its products didn't keep the equation's bonds while they lay together on the surface, so only their energy apart is given.", "Other bonds changed too, or an inhibitor was pushed up, and the energies include that."]}}, {"equation": "O–[C₃H₉Si]* + Hf(NMe₂)₄ → O–Hf(NMe₂)₃* + [C₃H₉Si]NMe₂, where the inhibitor's group is in square brackets", "doubts": ["Some of these results are doubtful; see the notes after them."], "r²SCAN+rVV10": {"reaction_energy_with_the_by_product_in_the_gas_eV": -0.65}, "notes_on_the_results": {"doubts": ["Its saddle wasn't followed down to the reactants and the products."]}}]}}, "comparison": {"about": "These are calculated steps on ideal slabs, and no forecast of whether or where a film grows, even where the methods agree. A rule that we built on such steps called 22 of 50 published cases of selective deposition rightly (44%), where always saying “no selectivity” gets 25. What follows comes from the same states as the rates above. The precursor's uptake is how often an empty site gains it for at least a second. Where the bound molecule stays that long, every collision is assumed to count, less any that a calculated saddle before that state turns back. Otherwise it's the collisions times the chance of its likeliest reaction that leaves its central atom there. It has a range where a product can fall back or carry that atom off, or where the whole molecule, if it ignored its neighbours, would fill most sites but leaves within a second, as the further step that uses that state up takes a second or no time. Where r²SCAN+rVV10 has a by-product leave within that second, its calculated exit is the further step, and gives no range. By our own criterion the inhibitor stays where a lone molecule takes the layer's form within 100 s at 100 Pa, and then can't return to the gas within a second. A form that loses an H to a metal, or an acidic one to a bare metallic nitride's N or a metal's adsorbed O (whose hop to the metal is assumed), stays instead unless it's over 0.2 eV uphill in free energy, with that H adsorbed or gone as H₂ at 0.1 Pa, and always where we lack the H's energy. The layer is then taken to be complete, unless heat removes one of its molecules, or takes one over the top of a scission on a metal (other than a β hydrogen's), within a second, which may only thin it, and the precursor then has no rate. Nor has it where a form that wouldn't last crosses such a top, or loses one of two fragments other than H, sooner than it returns to the gas. Otherwise, where no form stays the surface is taken to be clean, though a few molecules may still break there, and where only another form does, whose layer wasn't calculated, the precursor has no rate. A layer is full by our own cut-off on what a further molecule gains, and a missing molecule's site is as it was before the inhibitor came. Further bonds, cross-links and reactions of a molecule's leftover ligands are left out, and only a few sorts of loss were searched. A form that has given off a by-product is assumed not to return, though on a hydroxylated oxide it might, by taking a neighbouring OH's proton.", "the_inhibitor's_fate": {"W(110)": {"note": "These leave out a possible way of decomposing, which wasn't searched.", "r²SCAN+rVV10": ["thins or decomposes", "thins or decomposes", "thins or decomposes"], "rev-vdW-DF2": ["thins or decomposes", "thins or decomposes", "thins or decomposes"], "optB88-vdW": ["thins or decomposes", "thins or decomposes", "thins or decomposes"]}, "hydroxylated Si₃N₄": {"r²SCAN+rVV10": ["stays", "stays", "stays"], "rev-vdW-DF2": ["stays", "stays", "stays"], "optB88-vdW": ["stays", "stays", "stays"], "HSE06-D3(BJ)": ["stays", "stays", "stays"], "ωB97M-V": ["stays", "stays", "stays"]}}, "log10_of_the_precursor's_uptake_on_W(110)_over_that_on_hydroxylated Si₃N₄": {"without the inhibitor": {"r²SCAN+rVV10": [0.0, 0.0, 0.1], "rev-vdW-DF2": [0.0, 0.0, 0.3], "optB88-vdW": [0.0, 0.0, 0.0], "spread": [0.0, 0.0, 0.3]}}, "at_250_C": {"the inhibitor": "By r²SCAN+rVV10, on W(110) the inhibitor thins or decomposes, and on hydroxylated Si₃N₄ it stays. On W(110) heat breaks up a better-held molecule of the layer in very roughly 10^-11 s (C₅H₁₄NSi* → CH₂* + C₄H₁₂NSi*, -0.3 eV), though its fragments may rejoin. What that leaves can differ from the calculated gap. On W(110) H₂O removes a better-held molecule of the layer in about 10^1 s (C₅H₁₄NSi* + H₂O → SiMe₃(NMe₂) + OH*, +0.4 eV), which may only thin it, as it's crowded. What that leaves can differ from the calculated gap. On hydroxylated Si₃N₄ one more molecule would still lower the free energy, by about 0.3 eV, so a real layer may be denser, and may block better.", "without the inhibitor": "By r²SCAN+rVV10, on W(110) the precursor binds by 4.0 eV and stays, and is assumed to be taken up at every collision, which is an upper limit, as any barrier on its way in is left out. On hydroxylated Si₃N₄ the precursor is taken up by reacting (O–H* + Hf(NMe₂)₄ → O–Hf(NMe₂)₃* + HNMe₂), at about 10^4 s⁻¹. Its calculated uptake is within tenfold on the two by all 3 methods. It's over 1 s⁻¹ on both by all 3 methods."}}, "run_times": {"about": "Measured hours of all the calculations that this pair draws on, most of which other records share. A card is a GPU.", "programs": ["dft", "dft", "PET-MAD-S 1.6.0", "simple-dftd3 1.7"], "r²SCAN+rVV10": {"core_hours": 1670.21}, "rev-vdW-DF2": {"core_hours": 123.7}, "optB88-vdW": {"core_hours": 121.04}, "HSE06-D3(BJ)": {"core_hours": 2.04, "card_hours": 0.23}, "ωB97M-V": {"core_hours": 8.84, "card_hours": 0.51}, "searches, and other runs": {"core_hours": 858.43, "card_hours": 0.29}}}